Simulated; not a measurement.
{"formula": "YMg2Si2", "space_group": "I4/mmm", "property": "electric field gradients and quadrupole couplings", "method": {"name": "r²SCAN", "program": "dft", "known_error": "In our tests on 74 crystals, 83 quadrupole couplings of various elements lay typically 10% from the measured ones, and within 25% four times in five, though small ones can be far off."}, "notes": ["The gradients are for atoms at rest. Vzz is the tensor's principal value of largest size. A coupling is the size of eQVzz/h, for the isotope's tabulated quadrupole moment Q (Stone, IAEA, INDC(NDS)-0833, 2021)."], "caution": "Some of these results are doubtful; see the notes after them.", "structure": {"cell": {"a": 4.18, "c": 11.514}, "sites": [["Y", "2a", 0, 0, 0], ["Mg", "4d", 0, 0.5, 0.25], ["Si", "4e", 0, 0, 0.3983]], "relaxed_in": "r²SCAN", "starting_structure": "a calculated one from the Open Quantum Materials Database"}, "values": {"sites": {"Y": {"Vzz_1e21_V_per_m2": 1.0, "asymmetry": 0.0}, "Mg": {"Vzz_1e21_V_per_m2": -0.42, "asymmetry": 0.0, "Vzz_axis": "along c", "isotope": "25Mg", "quadrupole_coupling_size_MHz": 2.03, "highest_NQR_line_MHz": 0.609}, "Si": {"Vzz_1e21_V_per_m2": 2.24, "asymmetry": 0.0}}}, "ground_state": {"method": "r²SCAN", "program": "dft", "energy_above_hull_meV_per_atom": 93, "magnetic_order": "none"}, "notes_on_the_results": {"notes": ["At Y and Si, a coarser mesh of k-points may change the gradient by up to a quarter, or by 0.04 × 10²¹ V/m² where it is small.", "The remaining notes are on the crystal's structure and ground state.", "Another structure of this formula, one built by analogy with a form of CeMg₂Si₂, in space group P4/mmm, lies 29 meV per atom below the crystal."]}, "run_times": {"this_property": ["r²SCAN single point with electric field gradients, 2 runs (5 atoms): 12 s (1,944 k-points) and 21 s (4,000 k-points) on 4 vCPUs (Intel Xeon)."]}}